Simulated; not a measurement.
{"formula": "AlVWO6", "space_group": "P-31c", "property": "altermagnetism and spin splitting", "method": {"name": "r²SCAN+U (U = 1 eV on V and 3 eV on W)", "program": "dft", "known_error": "Its classing of a given order agreed with a second analysis for all 137 antiferromagnets in our tests, and r²SCAN overstated the largest splitting by 40% in the one metal that we set against photoemission (Yang et al., arXiv:2405.12575)."}, "notes": ["These values belong to the calculated collinear order, which may well not be the real one, and another order would have others.", "In the calculated order, spins are opposed in all of the V–V pairs at 4.38 Å and in none at 4.91 Å. The real crystal's pattern can be another.", "The remaining notes are on the crystal's structure and ground state.", "In our tests on oxides, the gap in r²SCAN with a U missed measured ones by 0.5 eV on average, and was about as often too wide as too narrow.", "r²SCAN+U can choose the wrong magnetic order, or give one to a crystal that really has none."], "caution": "Some of these results are doubtful; see the notes after them.", "values": {"is_altermagnet": true, "largest_spin_moment_within_a_sphere_μB": 1.59, "wave_type": "g", "mean_splitting_in_the_top_1_eV_of_filled_states_eV": 0.007, "mean_splitting_in_the_bottom_1_eV_of_empty_states_eV": 0.024, "largest_splitting_in_those_filled_states_eV": 0.033, "is_clearly_below_other_sorts_of_order": false, "best_other_order_less_best_altermagnet_meV_per_magnetic_atom": 0.1}, "structure": {"cell": {"a": 4.907, "c": 8.76}, "sites": [["Al", "2c", "1/3", "2/3", 0.25], ["V", "2b", 0, 0, 0], ["W", "2d", "2/3", "1/3", 0.25], ["O", "12i", 0.0028, 0.3464, 0.1327]], "relaxed_in": "r²SCAN+U (U = 1 eV on V and 3 eV on W)", "starting_structure": "a calculated one from the Alexandria database"}, "ground_state": {"method": "r²SCAN+U", "program": "dft", "energy_above_hull_meV_per_atom": 84, "magnetic_order": "antiferromagnetic"}, "notes_on_the_results": {"notes": ["It is an altermagnet, of g-wave type. No translation or inversion takes one spin's atoms to the other's, but a twofold rotation does. So the two spins' bands are split, with a sign that changes across four surfaces through Γ. Of the orders that were searched, the best that isn't an altermagnet lies within 0.5 meV per V of it, which is too close to rank. That compares the best order of each sort on the structure and k-points of the search's rougher runs, and so leaves out what each gains by relaxing. An order that alternates from cell to cell is no altermagnet. For each of the 3 distinct ways to double the cell, the one that is most like this order was also run, with no atom moved from this order's own relaxed structure. The lowest of those, which alternates across the (100) planes, lies within 0.5 meV per V of it, which is too close to rank. The energy that is given for the best other order counts the lowest of the doubled cells too.", "The splittings leave out spin–orbit coupling, and are between each band and the same band of the other spin at its k-point. A mean splitting is over a mesh of 1,009 k-points that is skewed to keep off the planes where symmetry allows no splitting. The largest splitting found in the top 1 eV of the filled states is 0.033 eV, between −0.24 and −0.20 eV from the valence top, at a point near k = (0.32, −0.09, 0.16). Bands are paired in order of energy, which understates a splitting where they cross. Here k is in the reciprocal axes of the conventional cell."]}, "run_times": {"this_property": ["r²SCAN+U single point with band energies (18 atoms, 320 k-points, bands at 504 k-points, spin-polarised): 44 s on 16 vCPUs (AMD EPYC).", "r²SCAN+U single point, 4 runs (spin-polarised): from 10 s (18 atoms, 144 k-points) to 54 s (36 atoms, 72 k-points) on 16 vCPUs (AMD EPYC), summing to 2.2 min.", "Together these used 47 vCPU-minutes."]}}